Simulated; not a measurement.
{"material": "amorphous SiO₂/largely crystalline HfO₂ with an oxide layer of 50% Lu and 50% Sr", "family": "dipole layers between amorphous silica and largely crystalline hafnia", "design": {"dopant": "Sr", "codopant": "Lu", "share": 50}, "added_cations_1e14_per_cm2": {"Lu": 3.63, "Sr": 3.63}, "method": "Learned potentials made this structure. NEP89 quenched the two films, and PET-MAD relaxed them, and then, with every mass set to 25 u, melted the middle of the stack at 5000 K, held it at 3200 K for 4.5 ps, cooled it to 1400 K in 9 ps and then to 100 K, and relaxed it. r²SCAN at 500 eV (PAW, Γ point, dipole correction) then relaxed it for up to 12 steps, towards 0.12 eV/Å. Atoms tagged 0 stayed where the potentials put them, and those tagged 2 moved as one body. The undoped stacks' and crystalline oxides' values were calculated beforehand in the DFT code, with the same PAW files. A threshold shift is the vacuum step of a blank, which is the same stack with a layer of HfO₂, less this stack's.", "check_against_measurements": "This method missed its check: for six elements, differences between mean shifts were 0.32 V off, where 0.25 was allowed and predicting no change gives 0.44. That supports a large change's direction, and not its size. The other quantities are unchecked. No measured shift was compared for Lu. Measured with Sr alone, in other stacks: the most negative of five caps of unknown dose (Kirsch et al., Applied Physics Letters, 2008), whose shifts were 0.25 to 0.6 V in size (Sivasubramani et al., VLSI Symposium 2007).", "limits": "There is no silicon channel, gate metal or fixed charge, and the layer was put at the interface by hand. The potentials have no explicit long-range electrostatics. PET-MAD's energies favour large dipoles more than r²SCAN's do, so it probably exaggerates differences between layers. The slab's free faces can set its gap. The melt's height is fixed by an assumed volume for each oxide, which the added thickness mostly repeats.", "note": "This is one small glass. Its step scatters from glass to glass by 0.6 to 1.2 V, depending on the layer, so only the mean of many is a prediction. A state's shares are as the DFT code divides it among the atoms, and another division would give other shares.", "zero_of_the_shifts": "The blank only adds HfO₂ to HfO₂, which should shift nothing, yet its vacuum step lies 0.26 ± 0.05 V from that of the stack with no layer, for an unknown cause. So the zero of these shifts is unsure by about that much, and those from the blank were mostly more negative than the measured ones.", "threshold_shift_of_all_cells_V": {"mean": -0.801, "standard_error": 0.08, "cells": 128, "mean_from_the_stack_with_no_layer": -0.537}, "r2SCAN": {"vacuum_step_hafnia_less_silica_eV": -1.263, "slab_gap_eV": 3.866, "highest_filled_state_shares": {"O": 0.93, "Si": 0.02, "Hf": 0.02, "Sr": 0.01, "Lu": 0.03}, "lowest_empty_state_shares": {"O": 0.39, "Si": 0.0, "Hf": 0.61, "Sr": 0.0, "Lu": 0.0}, "threshold_shift_V": 0.288, "largest_force_left_eV_per_angstrom": 0.269, "dopants": {"Lu": {"effective_coordination_number": 5.34, "oxygen_bond_angstrom": 2.215, "share_of_its_oxygens_on_Si": 0.58, "share_of_its_oxygens_on_Hf": 0.53}, "Sr": {"effective_coordination_number": 5.17, "oxygen_bond_angstrom": 2.506, "share_of_its_oxygens_on_Si": 0.39, "share_of_its_oxygens_on_Hf": 0.72}}, "Si_O_Si_bridges": 43, "oxygens_on_one_Si": 11, "O_O_bonds": 0}, "structure_from_the_learned_potentials": {"cell_angstrom": [10.5, 10.5, 29.0], "elements": "O O O O O O Si O Si Si Si O O O O O Si Si Si O O O O O O Si Si Si O O O Si O O O O Si O O O O Si O O O O Si Si O O Si Si O O Si O O O O O Si Si Si Si O O O Si O O O Si O O Hf O O Hf O Hf O O O Hf O Hf O O O O Hf O Hf Hf Hf Hf O O O O O O Hf O O O Hf O Hf O O O O Hf O O Hf Hf O O O Hf O O Hf O Hf O O O Hf Hf O O O Hf Hf O O O O Hf O O O Sr Sr O O Sr Sr O Lu O Lu O O O Lu O O Lu", "tags": "101110011011010001010010011000100001011110010000100011110011111001010101211122122221221112212111211211222111121122221212211221122111221221112221111111111111111111", "positions_angstrom": [[8.077, 2.574, 9.995], [5.072, 6.774, 6.449], [5.722, 5.964, 9.903], [8.314, 5.621, 12.327], [2.229, 8.599, 11.453], [7.881, 7.636, 6.111], [1.552, 8.604, 6.454], [8.035, 7.265, 10.388], [4.175, 5.45, 9.756], [4.148, 9.952, 6.286], [9.67, 1.616, 13.828], [3.975, 3.944, 10.334], [2.979, 3.093, 6.356], [4.6, 2.049, 12.136], [3.766, 5.393, 8.178], [9.77, 1.144, 8.543], [4.413, 2.364, 6.587], [7.61, 6.137, 13.743], [8.202, 1.289, 8.947], [2.36, 3.171, 12.359], [1.189, 4.68, 7.938], [5.832, 3.13, 6.279], [1.886, 0.505, 12.414], [2.469, 7.542, 7.318], [9.342, 5.638, 5.39], [1.629, 7.005, 11.264], [2.071, 1.894, 13.299], [9.357, 4.074, 5.837], [6.7, 7.83, 8.303], [0.802, 9.751, 7.317], [1.261, 6.598, 9.69], [0.252, 5.694, 8.799], [4.373, 0.968, 5.739], [9.897, 6.681, 7.798], [2.63, 5.498, 5.855], [7.036, 4.747, 14.411], [3.447, 0.871, 8.74], [8.697, 2.648, 14.615], [0.792, 10.125, 10.047], [9.499, 1.814, 12.164], [2.018, 6.504, 12.798], [7.42, 2.819, 6.559], [1.883, 1.278, 8.557], [3.088, 1.643, 14.568], [0.444, 3.66, 5.749], [4.423, 2.023, 8.176], [1.805, 4.212, 6.481], [0.62, 0.262, 8.557], [0.695, 2.223, 14.113], [3.784, 10.035, 7.879], [9.432, 7.019, 6.258], [6.34, 7.835, 6.725], [6.969, 1.375, 12.398], [9.688, 5.209, 9.96], [6.51, 7.409, 9.868], [3.367, 6.486, 10.714], [8.34, 2.939, 5.151], [7.462, 1.465, 7.492], [10.396, 7.177, 11.648], [3.468, 0.281, 10.303], [8.125, 1.639, 11.356], [9.124, 6.286, 11.085], [3.923, 3.507, 11.921], [3.541, 6.37, 6.904], [8.438, 3.956, 7.235], [7.748, 0.272, 10.184], [2.795, 9.296, 5.581], [7.635, 3.579, 15.394], [5.598, 9.187, 6.161], [9.534, 0.101, 14.206], [0.24, 7.899, 5.714], [2.06, 10.136, 11.062], [7.878, 2.913, 21.831], [5.258, 0.022, 15.79], [2.526, 6.479, 19.584], [9.574, 9.874, 18.23], [7.877, 9.914, 21.831], [4.039, 1.159, 22.328], [6.26, 7.105, 13.536], [1.374, 6.408, 23.423], [7.922, 1.161, 23.788], [10.406, 6.41, 22.029], [10.405, 2.91, 22.031], [7.704, 2.726, 19.62], [2.669, 4.659, 23.799], [1.374, 2.908, 23.424], [1.503, 0.951, 19.67], [3.482, 2.356, 17.746], [9.166, 1.166, 20.246], [7.921, 4.661, 23.786], [6.629, 2.908, 23.418], [3.881, 8.097, 20.226], [9.291, 4.659, 22.316], [2.746, 2.754, 19.599], [1.973, 2.963, 16.337], [8.152, 9.886, 19.728], [0.228, 1.159, 23.844], [0.803, 6.043, 18.67], [0.517, 4.388, 16.209], [5.482, 1.158, 23.849], [1.533, 8.499, 19.24], [5.338, 9.974, 13.252], [1.375, 9.908, 23.424], [0.227, 4.66, 23.845], [2.628, 6.412, 21.842], [9.1, 2.66, 18.156], [9.862, 4.609, 17.795], [8.709, 4.636, 19.958], [5.602, 8.658, 14.85], [10.404, 9.908, 22.032], [1.099, 3.227, 18.446], [3.978, 1.193, 20.222], [5.152, 9.909, 22.036], [6.628, 6.408, 23.417], [2.669, 1.162, 23.8], [5.481, 8.158, 23.849], [5.152, 7.907, 18.392], [9.292, 1.159, 22.316], [8.944, 6.565, 17.988], [2.626, 2.913, 21.84], [7.879, 6.412, 21.831], [7.814, 6.541, 19.669], [3.56, 6.684, 17.932], [2.669, 8.161, 23.798], [4.041, 8.158, 22.326], [9.213, 8.091, 20.197], [10.472, 7.953, 18.072], [5.481, 4.658, 23.849], [7.921, 8.16, 23.785], [1.073, 1.066, 16.753], [2.884, 9.936, 19.753], [0.009, 1.236, 18.382], [0.227, 8.157, 23.846], [5.152, 2.908, 22.036], [6.769, 8.478, 19.487], [6.628, 9.907, 23.418], [9.292, 8.158, 22.315], [0.796, 8.145, 16.311], [6.931, 0.779, 19.01], [6.093, 3.17, 18.683], [5.153, 6.408, 22.034], [4.039, 4.658, 22.327], [2.626, 9.915, 21.842], [3.362, 4.646, 20.069], [5.91, 7.771, 16.6], [10.247, 8.439, 13.91], [5.335, 4.843, 17.023], [8.158, 4.412, 16.66], [8.627, 7.003, 14.588], [2.023, 6.177, 15.316], [2.657, 9.905, 16.013], [3.272, 4.288, 15.834], [5.393, 1.307, 17.644], [5.676, 8.468, 10.742], [5.586, 0.006, 11.32], [6.318, 2.642, 15.775], [4.497, 4.717, 12.8], [3.809, 7.959, 14.59], [5.346, 1.482, 14.135], [6.051, 6.127, 18.978], [4.094, 9.798, 18.149], [4.238, 6.766, 12.664]]}, "structure_after_r2SCAN": {"cell_angstrom": [10.5, 10.5, 29.0], "elements": "O O O O O O Si O Si Si Si O O O O O Si Si Si O O O O O O Si Si Si O O O Si O O O O Si O O O O Si O O O O Si Si O O Si Si O O Si O O O O O Si Si Si Si O O O Si O O O Si O O Hf O O Hf O Hf O O O Hf O Hf O O O O Hf O Hf Hf Hf Hf O O O O O O Hf O O O Hf O Hf O O O O Hf O O Hf Hf O O O Hf O O Hf O Hf O O O Hf Hf O O O Hf Hf O O O O Hf O O O Sr Sr O O Sr Sr O Lu O Lu O O O Lu O O Lu", "tags": "101110011011010001010010011000100001011110010000100011110011111001010101211122122221221112212111211211222111121122221212211221122111221221112221111111111111111111", "positions_angstrom": [[8.107, 2.47, 10.098], [5.072, 6.774, 6.449], [5.75, 5.834, 9.854], [8.665, 5.502, 12.39], [2.46, 8.464, 11.205], [7.881, 7.636, 6.111], [1.552, 8.604, 6.454], [8.02, 7.138, 10.428], [4.207, 5.286, 9.734], [4.148, 9.952, 6.286], [9.861, 1.277, 13.693], [4.087, 3.774, 10.315], [2.979, 3.093, 6.356], [4.859, 1.993, 12.148], [3.766, 5.393, 8.178], [9.77, 1.144, 8.543], [4.413, 2.364, 6.587], [7.704, 5.995, 13.621], [8.202, 1.289, 8.947], [2.52, 2.879, 12.352], [1.189, 4.68, 7.938], [5.832, 3.13, 6.279], [1.986, 0.21, 12.358], [2.469, 7.542, 7.318], [9.342, 5.638, 5.39], [1.709, 6.94, 11.19], [2.252, 1.558, 13.235], [9.357, 4.074, 5.837], [6.7, 7.83, 8.303], [0.802, 9.751, 7.317], [1.259, 6.633, 9.618], [0.252, 5.694, 8.799], [4.373, 0.968, 5.739], [9.897, 6.681, 7.798], [2.63, 5.498, 5.855], [7.37, 4.638, 14.443], [3.447, 0.871, 8.74], [8.934, 2.477, 14.249], [0.836, 10.036, 9.995], [9.702, 1.392, 12.014], [2.06, 6.574, 12.774], [7.42, 2.819, 6.559], [1.883, 1.278, 8.557], [3.301, 1.177, 14.438], [0.444, 3.66, 5.749], [4.423, 2.023, 8.176], [1.805, 4.212, 6.481], [0.62, 0.262, 8.557], [0.885, 1.825, 14.054], [3.784, 10.035, 7.879], [9.432, 7.019, 6.258], [6.34, 7.835, 6.725], [7.149, 1.046, 12.426], [9.735, 5.159, 9.953], [6.519, 7.284, 9.836], [3.313, 6.235, 10.671], [8.34, 2.939, 5.151], [7.462, 1.465, 7.492], [10.473, 7.201, 11.575], [3.517, 0.263, 10.275], [8.246, 1.376, 11.345], [9.226, 6.258, 11.07], [4.051, 3.392, 11.935], [3.541, 6.37, 6.904], [8.438, 3.956, 7.235], [7.771, 0.153, 10.084], [2.795, 9.296, 5.581], [7.953, 3.304, 15.216], [5.598, 9.187, 6.161], [9.631, -0.199, 14.175], [0.24, 7.899, 5.714], [2.144, 9.99, 10.942], [8.456, 2.121, 21.634], [5.728, -0.385, 15.673], [3.055, 5.727, 19.408], [10.118, 9.103, 18.034], [8.456, 9.122, 21.635], [4.617, 0.368, 22.132], [6.375, 6.762, 13.097], [1.952, 5.617, 23.227], [8.5, 0.37, 23.592], [10.984, 5.619, 21.833], [10.983, 2.118, 21.835], [8.262, 1.937, 19.437], [3.247, 3.867, 23.603], [1.952, 2.117, 23.227], [2.008, 0.168, 19.446], [3.975, 1.724, 17.587], [9.727, 0.387, 20.051], [8.499, 3.869, 23.59], [7.207, 2.116, 23.222], [4.432, 7.341, 20.044], [9.87, 3.868, 22.119], [3.201, 1.985, 19.434], [2.41, 2.322, 16.198], [8.709, 9.095, 19.539], [0.806, 0.367, 23.648], [1.329, 5.287, 18.536], [1.023, 3.791, 16.08], [6.06, 0.366, 23.653], [2.062, 7.708, 19.104], [5.456, 9.636, 13.151], [1.953, 9.116, 23.228], [0.805, 3.868, 23.649], [3.206, 5.621, 21.646], [9.578, 1.905, 17.91], [10.355, 3.893, 17.649], [9.256, 3.868, 19.757], [6.207, 8.274, 14.686], [10.982, 9.117, 21.836], [1.545, 2.481, 18.316], [4.509, 0.424, 19.996], [5.73, 9.117, 21.84], [7.206, 5.616, 23.221], [3.247, 0.37, 23.604], [6.059, 7.366, 23.652], [5.69, 7.177, 18.224], [9.87, 0.368, 22.12], [9.482, 5.872, 17.815], [3.205, 2.122, 21.644], [8.457, 5.621, 21.634], [8.353, 5.789, 19.474], [4.093, 5.957, 17.765], [3.247, 7.37, 23.601], [4.619, 7.367, 22.13], [9.782, 7.315, 20.011], [11.02, 7.2, 17.91], [6.059, 3.867, 23.652], [8.499, 7.369, 23.589], [1.554, 0.379, 16.543], [3.369, 9.159, 19.582], [0.492, 0.491, 18.159], [0.805, 7.366, 23.649], [5.73, 2.117, 21.84], [7.298, 7.697, 19.391], [7.207, 9.116, 23.222], [9.87, 7.367, 22.119], [1.277, 7.445, 16.129], [7.51, -0.017, 18.82], [6.567, 2.336, 18.682], [5.731, 5.616, 21.838], [4.617, 3.867, 22.131], [3.205, 9.123, 21.645], [3.895, 3.871, 19.835], [6.399, 7.503, 16.482], [10.458, 8.12, 14.006], [5.526, 3.899, 17.184], [8.644, 3.836, 16.554], [8.292, 7.262, 14.469], [2.639, 5.542, 14.982], [3.179, 9.25, 15.802], [3.728, 3.576, 15.626], [5.782, 0.456, 17.7], [5.609, 8.293, 10.697], [5.654, -0.141, 11.282], [6.66, 2.363, 15.548], [4.4, 4.717, 12.77], [4.332, 7.546, 14.555], [5.577, 1.181, 14.122], [6.622, 5.404, 18.697], [4.559, 9.072, 17.984], [4.376, 6.876, 12.458]]}, "run_times": ["melt and quench of 2 cells with the learned potential PET-MAD, 64 runs (162 atoms): 1,963 to 6,374 s each on 4 vCPUs (AMD EPYC, Intel Xeon).", "r²SCAN relaxation, 128 runs (162 atoms): 132 to 959 s each on 16 vCPUs (AMD EPYC, Intel Xeon).", "HSE06 single point, 4 runs (162 atoms): 443 to 1,154 s each on 16 vCPUs (AMD EPYC, Intel Xeon)."]}